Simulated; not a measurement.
{"formula": "Nb5Mo4Co", "space_group": "P4/mmm", "property": "plasma frequency and Fermi velocity", "method": {"name": "r²SCAN", "program": "The DFT code and BoltzTraP2 26.3.1", "known_error": "In our tests on 28 metals, its plasma frequencies missed the measured ones by 13% in the median and were mostly too high, most of all in the magnets Fe and FeSn, at 1.7 and 2.6 times the measured."}, "notes": ["BoltzTraP2 interpolated the bands from 1995 irreducible k-points. The sums over the Fermi surface are at 300 K, without spin–orbit coupling. The plasma frequency is Drude's, unscreened. All electrons are taken to have one mean free path λ, which isn't calculated. Correlations that make electrons heavier are left out.", "These are the figures of the magnetic order that is given, and can change much with that order.", "The remaining notes are on the crystal's structure and ground state.", "r²SCAN puts the magnetic metals Cr, Fe and Co too low in energy beside many of their compounds, so one that has been made can seem unstable, most of all where that element is among its competing phases.", "r²SCAN can give a metal moments that are too large, or that the real one lacks, and can choose the wrong order."], "caution": "The crystal's structure or ground state is in some doubt; see the notes after the results.", "values": {"plasma_frequency_eV": 5.64, "rms_fermi_velocity_1e5_m_per_s": 5.54, "resistivity_times_mean_free_path_1e-16_ohm_m2": 9.63, "lowest_plasma_frequency_eV": 4.36, "highest_plasma_frequency_eV": 6.18, "resistivity_times_mean_free_path_along_best_axis_1e-16_ohm_m2": 8.03, "resistivity_times_mean_free_path_along_worst_axis_1e-16_ohm_m2": 16.0, "spin_polarisation_of_current_percent": -11}, "structure": {"cell": {"a": 3.21, "c": 15.828}, "sites": [["Nb", "1a", 0, 0, 0], ["Nb", "2g", 0, 0, 0.2045], ["Nb", "2g", 0, 0, 0.4054], ["Mo", "2h", 0.5, 0.5, 0.1015], ["Mo", "2h", 0.5, 0.5, 0.3059], ["Co", "1d", 0.5, 0.5, 0.5]], "relaxed_in": "r²SCAN", "starting_structure": "a calculated one from the Alexandria database"}, "ground_state": {"method": "r²SCAN", "program": "dft", "energy_above_hull_meV_per_atom": 25, "magnetic_order": "ferromagnetic", "kind_of_order_is_decided_in_this_method": false}, "notes_on_the_results": {"notes": ["The plasma frequency is 6.18 eV in the ab plane and 4.36 along c, with a root mean square of 5.64.", "The resistivity times λ is 8.03 × 10⁻¹⁶ Ω m² in the ab plane and 16.0 along c, with a harmonic mean of 9.63.", "The mean plasma frequency is 3.76 eV for the majority spin and 4.20 eV for the minority spin, which add in squares. In these sums the two spins have 0.37 and 0.28 states per eV and atom, with root-mean-square velocities of 4.89 and 6.30 × 10⁵ m/s. With one relaxation time, the current's spin polarisation is 11%, in favour of the minority spin.", "The remaining notes are on the crystal's structure and ground state.", "The magnetic order is undecided, since the lowest states are too close to rank with confidence."]}, "run_times": {"this_property": ["r²SCAN single point with band energies, 13 runs (10 atoms, 512 k-points, spin-polarised): from 19 s (bands at 57 k-points) to 41 s (bands at 499 k-points) on 16 vCPUs (AMD EPYC), summing to 6.8 min.", "BoltzTraP2, band interpolation and Boltzmann transport, 5 runs (10 atoms): from 12 s (27 bands, 132 irreducible k-points) to 43 s (28 bands, 1,995 irreducible k-points) on 4 vCPUs (AMD EPYC), summing to 1.8 min.", "Together these used 1.9 vCPU-hours."]}}